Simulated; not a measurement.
{"formula": "CaCd3O4", "space_group": "Cmmm", "property": "electric field gradients and quadrupole couplings", "method": {"name": "r²SCAN", "program": "dft", "known_error": "In our tests on 74 crystals, 83 quadrupole couplings of various elements lay typically 10% from the measured ones, and within 25% four times in five, though small ones can be far off."}, "notes": ["The gradients are for atoms at rest. Vzz is the tensor's principal value of largest size. A coupling is the size of eQVzz/h, for the isotope's tabulated quadrupole moment Q (Stone, IAEA, INDC(NDS)-0833, 2021). A site's number counts its element's sites in the structure's order.", "The remaining notes are on the crystal's structure and ground state.", "The gap of an oxide of Zn, Cd, In or tetravalent Sn in r²SCAN is often half the real one."], "values": {"sites": {"Ca": {"Vzz_1e21_V_per_m2": 0.29, "asymmetry": 0.29, "isotope": "43Ca", "quadrupole_coupling_size_MHz": 0.286, "highest_NQR_line_MHz": 0.061}, "Cd1": {"Vzz_1e21_V_per_m2": -0.7, "asymmetry": 0.54}, "Cd2": {"Vzz_1e21_V_per_m2": 0.46, "asymmetry": 0.68}, "O1": {"Vzz_1e21_V_per_m2": 3.47, "asymmetry": 0.06, "Vzz_axis": "along b (towards a neighbouring Cd)", "isotope": "17O", "quadrupole_coupling_size_MHz": 2.15, "highest_NQR_line_MHz": 0.643}, "O2": {"Vzz_1e21_V_per_m2": -3.26, "asymmetry": 0.11, "Vzz_axis": "along b (along its bonds to Ca and Cd)", "isotope": "17O", "quadrupole_coupling_size_MHz": 2.02, "highest_NQR_line_MHz": 0.604}}}, "structure": {"cell": {"a": 6.651, "b": 9.436, "c": 3.358}, "sites": [["Ca", "2a", 0, 0, 0], ["Cd", "2b", 0.5, 0, 0], ["Cd", "4f", 0.25, 0.25, 0.5], ["O", "4h", 0.2487, 0, 0.5], ["O", "4i", 0, 0.2508, 0]], "relaxed_in": "r²SCAN", "starting_structure": "a calculated one from the Materials Project"}, "ground_state": {"method": "r²SCAN", "program": "dft", "energy_above_hull_meV_per_atom": 3, "magnetic_order": "none"}, "notes_on_the_results": {"notes": ["By Löwdin's projections, O1's p orbital along the axis of Vzz holds 1.71 electrons, and the two across it 1.76 each on average; O2's p orbital along the axis of Vzz holds 1.79 electrons, and the two across it 1.74 each on average. These counts move charge from anions to cations, so they compare only between sites with like neighbours, and to about 0.03 electron. In our tests an imbalance of under 0.2 electron followed the gradient poorly."]}, "run_times": {"this_property": ["r²SCAN single point with electric field gradients (8 atoms, 336 k-points): 16 s on 4 vCPUs (Intel Xeon).", "r²SCAN single point (8 atoms, 336 k-points): 19 s on 4 vCPUs (Intel Xeon).", "Together these used 2.3 vCPU-minutes."]}}